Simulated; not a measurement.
{"material": "amorphous Y₀.₆P₀.₄O₁.₉ on 4H-SiC", "family": "amorphous insulators on GaN and silicon carbide", "design": {"channel": "4H-SiC", "host": "Y", "guest": "P", "share": 0.4, "nitrogen": 0}, "what": "one cell of amorphous Y₀.₆P₀.₄O₁.₉", "formula": "Y22O68P14", "method": "Quenched from the melt with the learned potential PET-MAD, which also gave the vibrations, and relaxed with its cell in r²SCAN (our DFT code). The gap with vibrations is from one snapshot, so its difference from the gap at rest is noisy. A gap is at Γ. It passes over one filled level for every 20 anions, and up to as many empty ones that are spread over fewer than ten atoms. The optical permittivity is from r²SCAN in VASP.", "check_against_measurements": {"summary": "Barriers for holes were compared with 18 photoemission values from three groups, mostly of simple oxides on GaN. A change of insulator within one group's values was 0.63 eV off, against 1.03 eV for predicting no change, but among the metal oxides alone it was hardly better than predicting no change. Barriers for electrons failed the same check (1.6 eV off, no better than no change), and oxynitrides, the interface's own dipole and the other properties are unchecked.", "properties": {"barrier for holes": {"bar": "missed, with an error in a change of 0.63 eV, where 0.5 was allowed and predicting no change gives 1.03", "least_change_taken_as_resolved": "0.65 eV"}}, "failed": {"barrier for electrons": "an error in a change of 1.63 eV, against a bar of 0.50 and 1.60 for predicting no change"}}, "known_limit": "Against 12 measured cases on GaN and SiC, ten of this method's conduction edges were within about 0.8 eV, as often high as low. MgO's was about 3 eV too low, and that of an oxide of Al and Ti 1.5 eV too high. So a change in the barrier for electrons between insulators was no better than predicting none.", "caveats": ["By our own rule, a cell is partly crystallised if its cations' strongest Bragg peak is over half a perfect crystal's. Glassy ones have 0.15 to 0.4 of it, and some lie between.", "The hybrid's gaps of these glasses can miss those of real films by about 2 eV either way. Silica's is 9.9 eV against a measured 8.9 (Afanas'ev and Stesmans, 2000), and MgO's barriers on GaN are 2.3 eV for holes and 0.1 for electrons, against a measured 1.2 and 2.8 (Supardan and colleagues, 2019)."], "quench_ps": 14.4, "partly_crystallised": false, "density_g_cm3": 3.898, "optical_permittivity_zz": 2.965, "gap_ev": {"r2scan": 5.139, "hse06": 6.217, "dielectric_dependent_pbe0": 7.796, "dielectric_dependent_pbe0_with_vibrations": 7.578}, "cations": {"P": {"anions_around": 4.0, "median_bond_angstrom": 1.541}, "Y": {"anions_around": 6.864, "median_bond_angstrom": 2.343}}, "largest_force_left_ev_angstrom": 0.033, "structure_from_learned_potential": {"lattice_angstrom": [[11.381, 0.0, 0.0], [0.0, 11.381, 0.0], [0.0, 0.0, 11.381]], "sites_fractional": [["O", 0.3521, 0.5427, 0.035], ["O", 0.6008, 0.1813, 0.4232], ["O", 0.1908, 0.0302, 0.1349], ["O", 0.1526, 0.033, 0.8413], ["O", 0.754, 0.7691, 0.5541], ["O", 0.4274, 0.6423, 0.2133], ["Y", 0.3934, 0.1587, 0.4739], ["Y", 0.9916, 0.877, 0.1401], ["Y", 0.3697, 0.2772, 0.7609], ["O", 0.3908, 0.9321, 0.6234], ["Y", 0.0314, 0.7633, 0.77], ["O", 0.6611, 0.003, 0.9274], ["O", 0.8863, 0.1581, 0.2132], ["Y", 0.8363, 0.063, 0.8517], ["Y", 0.5788, 0.1828, 0.989], ["O", 0.7123, 0.0621, 0.689], ["P", 0.3452, 0.8285, 0.6992], ["O", 0.5774, 0.8081, 0.2451], ["O", 0.6732, 0.2618, 0.8234], ["O", 0.0898, 0.8224, 0.9656], ["P", 0.5756, 0.3058, 0.3635], ["P", 0.488, 0.7299, 0.3063], ["Y", 0.6495, 0.8547, 0.0632], ["O", 0.6669, 0.318, 0.2646], ["O", 0.162, 0.6274, 0.8577], ["O", 0.9612, 0.4067, 0.2576], ["Y", 0.4888, 0.5593, 0.5685], ["O", 0.877, 0.6545, 0.6946], ["O", 0.5343, 0.6915, 0.0234], ["O", 0.3377, 0.3082, 0.5703], ["P", 0.0351, 0.8344, 0.4222], ["O", 0.7047, 0.4727, 0.856], ["O", 0.4108, 0.0455, 0.2955], ["O", 0.8165, 0.5731, 0.4887], ["Y", 0.7389, 0.0812, 0.299], ["O", 0.1634, 0.7774, 0.2029], ["P", 0.9176, 0.1685, 0.0845], ["O", 0.4309, 0.9516, 0.0936], ["O", 0.7509, 0.9512, 0.4221], ["P", 0.8415, 0.6196, 0.0957], ["O", 0.9564, 0.1138, 0.5874], ["O", 0.2558, 0.4456, 0.7552], ["O", 0.4454, 0.1282, 0.8714], ["Y", 0.1506, 0.6494, 0.0507], ["Y", 0.8796, 0.3769, 0.8861], ["P", 0.1438, 0.5172, 0.7809], ["P", 0.4565, 0.0585, 0.1705], ["O", 0.3865, 0.8651, 0.8256], ["O", 0.9624, 0.6789, 0.1195], ["O", 0.1828, 0.1957, 0.7103], ["Y", 0.2414, 0.9346, 0.3045], ["O", 0.8553, 0.2907, 0.6814], ["Y", 0.8264, 0.9452, 0.5927], ["Y", 0.1954, 0.4259, 0.5485], ["O", 0.3959, 0.7105, 0.663], ["O", 0.557, 0.6614, 0.3991], ["O", 0.4929, 0.1576, 0.6426], ["O", 0.0298, 0.3184, 0.5409], ["O", 0.5126, 0.3647, 0.9232], ["O", 0.8643, 0.5035, 0.0331], ["O", 0.0397, 0.941, 0.337], ["O", 0.9162, 0.9169, 0.768], ["Y", 0.2091, 0.218, 0.1194], ["P", 0.091, 0.4258, 0.2777], ["O", 0.1023, 0.5658, 0.6623], ["O", 0.0004, 0.1937, 0.8415], ["O", 0.6106, 0.3976, 0.4602], ["O", 0.1617, 0.3112, 0.2843], ["O", 0.665, 0.5929, 0.6439], ["P", 0.924, 0.2463, 0.5709], ["Y", 0.528, 0.0081, 0.7574], ["O", 0.2334, 0.0532, 0.4631], ["O", 0.051, 0.4424, 0.843], ["O", 0.4474, 0.3042, 0.334], ["O", 0.3818, 0.7935, 0.3556], ["O", 0.2071, 0.8361, 0.6973], ["O", 0.2132, 0.2325, 0.9208], ["Y", 0.2579, 0.9246, 0.9745], ["O", 0.0231, 0.2483, 0.0686], ["O", 0.8134, 0.2194, 0.007], ["Y", 0.1414, 0.019, 0.617], ["O", 0.9464, 0.7488, 0.3743], ["Y", 0.236, 0.6385, 0.3348], ["O", 0.3278, 0.5477, 0.4719], ["O", 0.1607, 0.7868, 0.4362], ["O", 0.1527, 0.5055, 0.1851], ["O", 0.794, 0.8955, 0.1918], ["O", 0.3237, 0.7524, 0.0419], ["Y", 0.6648, 0.242, 0.614], ["P", 0.6087, 0.3864, 0.8316], ["Y", 0.7531, 0.77, 0.3501], ["P", 0.1319, 0.1672, 0.8343], ["O", 0.7712, 0.7093, 0.0244], ["P", 0.4146, 0.6545, 0.0624], ["O", 0.1051, 0.5007, 0.3909], ["O", 0.5432, 0.398, 0.7108], ["O", 0.5936, 0.0714, 0.1666], ["O", 0.9353, 0.0431, 0.0323], ["O", 0.0071, 0.8772, 0.5493], ["P", 0.781, 0.6428, 0.602], ["O", 0.8267, 0.2543, 0.4726], ["Y", 0.8032, 0.4418, 0.3513], ["O", 0.7819, 0.5993, 0.2197], ["O", 0.411, 0.1731, 0.1138]]}, "structure_after_r2scan": {"lattice_angstrom": [[11.178, 0.462, -0.334], [0.462, 11.232, 0.119], [-0.334, 0.119, 11.832]], "sites_fractional": [["O", 0.3641, 0.5241, 0.0625], ["O", 0.5735, 0.2082, 0.4117], ["O", 0.1971, 0.0251, 0.1306], ["O", 0.146, 0.0268, 0.8666], ["O", 0.7079, 0.7905, 0.5226], ["O", 0.4416, 0.6316, 0.224], ["Y", 0.3569, 0.2016, 0.4397], ["Y", 0.9955, 0.8593, 0.1365], ["Y", 0.3538, 0.2712, 0.7372], ["O", 0.3696, 0.932, 0.6442], ["Y", 0.0382, 0.7779, 0.7907], ["O", 0.6607, 0.9931, 0.9172], ["O", 0.8697, 0.1413, 0.1968], ["Y", 0.8246, 0.0735, 0.8356], ["Y", 0.5724, 0.1702, 0.9781], ["O", 0.7038, 0.0472, 0.6726], ["P", 0.3446, 0.8271, 0.7253], ["O", 0.5925, 0.7888, 0.2496], ["O", 0.6602, 0.2337, 0.8041], ["O", 0.089, 0.8079, 0.9744], ["P", 0.5594, 0.3466, 0.3743], ["P", 0.5032, 0.7203, 0.3101], ["Y", 0.6499, 0.8417, 0.0603], ["O", 0.6571, 0.3633, 0.2911], ["O", 0.1964, 0.6258, 0.8681], ["O", 0.9771, 0.3814, 0.2803], ["Y", 0.4937, 0.5699, 0.585], ["O", 0.8653, 0.7269, 0.6631], ["O", 0.5445, 0.6655, 0.0425], ["O", 0.2755, 0.3111, 0.5609], ["P", 0.0526, 0.8423, 0.416], ["O", 0.7218, 0.439, 0.8429], ["O", 0.4103, 0.0601, 0.282], ["O", 0.8184, 0.5989, 0.4862], ["Y", 0.7376, 0.1228, 0.3173], ["O", 0.1704, 0.747, 0.2074], ["P", 0.9004, 0.152, 0.0753], ["O", 0.4497, 0.953, 0.0948], ["O", 0.7828, 0.9674, 0.407], ["P", 0.8495, 0.6054, 0.1077], ["O", 0.9879, 0.1357, 0.5641], ["O", 0.2322, 0.4355, 0.7552], ["O", 0.439, 0.1307, 0.8525], ["Y", 0.163, 0.6225, 0.0564], ["Y", 0.9002, 0.3728, 0.922], ["P", 0.1408, 0.5264, 0.8029], ["P", 0.4633, 0.0648, 0.1666], ["O", 0.3932, 0.8663, 0.8431], ["O", 0.9749, 0.6548, 0.1196], ["O", 0.1793, 0.1749, 0.7208], ["Y", 0.2489, 0.9432, 0.3017], ["O", 0.8369, 0.2721, 0.6594], ["Y", 0.8304, 0.9276, 0.5875], ["Y", 0.1594, 0.4653, 0.5572], ["O", 0.408, 0.7106, 0.6922], ["O", 0.5542, 0.6412, 0.4082], ["O", 0.4701, 0.1621, 0.6209], ["O", 0.9784, 0.3653, 0.5273], ["O", 0.5301, 0.3617, 0.9193], ["O", 0.8617, 0.4791, 0.064], ["O", 0.0445, 0.9362, 0.3176], ["O", 0.9317, 0.9404, 0.7546], ["Y", 0.2026, 0.2204, 0.1065], ["P", 0.1104, 0.3935, 0.2727], ["O", 0.0711, 0.5861, 0.6977], ["O", 0.9915, 0.2014, 0.8356], ["O", 0.5938, 0.4082, 0.4871], ["O", 0.1864, 0.2724, 0.2953], ["O", 0.6779, 0.6104, 0.6464], ["P", 0.9129, 0.2543, 0.556], ["Y", 0.5258, 0.008, 0.7464], ["O", 0.2435, 0.0559, 0.4495], ["O", 0.0551, 0.4733, 0.884], ["O", 0.429, 0.3718, 0.3368], ["O", 0.3955, 0.7989, 0.3454], ["O", 0.2047, 0.8334, 0.718], ["O", 0.1995, 0.2347, 0.9197], ["Y", 0.2613, 0.9145, 0.9877], ["O", 0.0009, 0.2363, 0.0637], ["O", 0.7932, 0.2119, 0.9964], ["Y", 0.1632, 0.0185, 0.601], ["O", 0.9733, 0.7436, 0.3862], ["Y", 0.2648, 0.6376, 0.3457], ["O", 0.3114, 0.5657, 0.5143], ["O", 0.1863, 0.7981, 0.435], ["O", 0.145, 0.4336, 0.1538], ["O", 0.8036, 0.8665, 0.1757], ["O", 0.3297, 0.7386, 0.0532], ["Y", 0.6451, 0.2354, 0.604], ["P", 0.6142, 0.3688, 0.8235], ["Y", 0.7779, 0.7814, 0.339], ["P", 0.1264, 0.1597, 0.8384], ["O", 0.7744, 0.6898, 0.0239], ["P", 0.4263, 0.6359, 0.0813], ["O", 0.1461, 0.4865, 0.3611], ["O", 0.5367, 0.4014, 0.7103], ["O", 0.6004, 0.0819, 0.1721], ["O", 0.9291, 0.0297, 0.0228], ["O", 0.0215, 0.8993, 0.5293], ["P", 0.7683, 0.6747, 0.5847], ["O", 0.8138, 0.2496, 0.4543], ["Y", 0.8235, 0.4475, 0.3684], ["O", 0.8011, 0.6014, 0.2299], ["O", 0.4061, 0.1758, 0.0976]]}, "run_times": ["r²SCAN and HSE06 on the channel's crystal in our DFT code (8 atoms): 8 s on 16 vCPUs (Intel Xeon).", "melt, quench and vibrations of the glass with PET-MAD, 6 runs (104 atoms): 1,890 to 2,633 s each on 4 vCPUs (AMD EPYC).", "r²SCAN relaxation of the glass in our DFT code, 6 runs (104 atoms): 141 to 347 s each on 16 vCPUs (AMD EPYC, Intel Xeon).", "levels of the glass in our DFT code, once with HSE06 and twice with dielectric-dependent PBE0, 6 runs (104 atoms): 183 to 404 s each on 16 vCPUs (AMD EPYC, Intel Xeon).", "melt and quench of the insulator on the channel with PET-MAD, 10 runs (273 atoms): 1,153 to 1,416 s each on 16 vCPUs (AMD EPYC).", "r²SCAN relaxation of the stack in our DFT code, 10 runs (369 atoms): 202 to 461 s each on 16 vCPUs (AMD EPYC, Intel Xeon)."]}